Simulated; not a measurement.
{"film": "amorphous InGaZnO₄ of low density (5.24 g/cm³)", "defect": "one added H", "method": "Plane-wave PAW DFT in VASP 6.6.1, with the potentials In_d, Ga_d_GW, Zn, O and H, at 450 eV, in a periodic amorphous cell of about 72 metal atoms, made self-consistent at the one k-point (¼, ¼, ¼). Each run begins with a rough one in PBEsol, which in a charged cell gives a BRMIX warning, as it starts from neutral atoms. Every run is a single point at a structure that r²SCAN relaxed in our DFT code, in a cell that a learned potential had quenched. A defect's structure is a minimum from a search about one site. It needn't be the lowest there, nor its charge the stable one. The cell has one defect for about 100 O, and a uniform background cancels any charge. Its O are matched to the perfect film's by the least movement, which also names any vacant site, and a distance from the defect is from the nearest of that site and its H. r²SCAN and LAK are meta-GGAs, and HSE06 is a screened hybrid. A quadrupole coupling, as NMR sees it, is C_Q = eQV_zz/h, where V_zz is the largest principal value in size of the electric field gradient at the nucleus, with the atoms at rest and no spin. η is that tensor's asymmetry, from 0 to 1, and near 1 the sign of C_Q means little. Q is 2.85783 for ²H, −25.58 for ¹⁷O, 772 for ¹¹⁵In, 107 for ⁷¹Ga and 122 for ⁶⁷Zn, in mb (Pyykkö, Mol. Phys. 116, 1328, 2018), the last good to 8%. The cores are frozen, so their polarisation is left out. The atoms described are any H, any hydroxyl's O, the nearest metal to any H on metal and, where electrons are trapped, the nearby metal or pair of metals whose spheres gain most s electrons in r²SCAN. Beside an H, those must also match the metals that hold the electrons in our DFT code. If that leaves no O or no metal, the most changed one is added, which is that within 4 Å whose 1s level the defect moves most, up or down. In, Ga and Zn count as bonded to O within 2.65, 2.35 and 2.5 Å, and to H within 2.45, 2.2 and 2.25, and H to O within 1.3. Sites with no such form, which can be most of them, give no value. Two sites that lead to one form count once, and a quantity is over those that have it in all its methods.", "film's_making": "The film is modelled by 8 cubic, periodic and stoichiometric cells of 168 atoms, with no surface and no hydrogen of their own. A learned potential cooled each from a melt, at 10 K/ps from 1,900 to 700 K, in a swollen box that it then released, which left it less dense, with wider voids. r²SCAN relaxed the cells to zero pressure, though a cube keeps a shear stress of about 1 GPa, and aged them: it put a vacancy (neutral, and +2) or a proton at each O, or a hydride beside each metal atom, relaxed, undid that and relaxed again, and kept any form that was over 0.04 eV lower with no O–O or metal–metal bond. A wider search can still find lower ones. A sputtered or ALD film isn't made so, and its structure may differ.", "known_errors": "Against PySCF's r²SCAN with all electrons in 11 small molecules, the gradients at In, Ga and Zn were on average 10 to 12% too small with the usual potentials, and 2 to 4% with semicore ones, which free the next s and p shells. With either they were about 4% too small at O, and 3% too large at H. In four cells of amorphous InGaZnO₄, semicore potentials raised In's by 10%, Ga's by 9% and Zn's by 4%. No value here is corrected for that. In five defects' cells with the usual potentials, a cutoff of 600 eV or four k-points moved an element's in r²SCAN by under 1% on average. No larger cell was tried, and no second code has repeated a film.", "lab_check": "Against seven measured couplings of Zn, Ga and O in crystalline oxides and hydroxides, r²SCAN's median miss was 20%, which misses our bar of 15%, LAK's 20% and HSE06's 18%. r²SCAN's were 20 to 26% too small at three Ga, 43% at the one Zn, and up to 17% too large at three O. With semicore potentials, which we tried afterwards, its median miss was 18%. We found none at In or H, or in a film.", "summary_of": "Quadrupole couplings", "density_g/cm³": 5.24, "cells": 8, "the size of ²H's C_Q at a hydroxyl's H at charge +1, in MHz": {"values": 36, "how_many_of_those_are_of_a_form_that": {"leaves a lasting rearrangement of the film": 9, "lies over another that a wider search found at its site": 7, "relaxes to another structure in HSE06": 1}, "mean": {"r²SCAN": 0.265, "LAK": 0.265, "HSE06": 0.266}, "standard_deviation": {"r²SCAN": 0.032, "LAK": 0.033, "HSE06": 0.033}, "least": {"r²SCAN": 0.183, "LAK": 0.181, "HSE06": 0.183}, "most": {"r²SCAN": 0.304, "LAK": 0.304, "HSE06": 0.305}, "mean_by_the_atom's_neighbours,_or_for_a_hydroxyl's_H_by_its_O's": {"GaZn (5 values)": {"r²SCAN": 0.245, "LAK": 0.244, "HSE06": 0.245}, "In2 (4 values)": {"r²SCAN": 0.252, "LAK": 0.251, "HSE06": 0.253}, "In2Zn (6 values)": {"r²SCAN": 0.263, "LAK": 0.263, "HSE06": 0.264}, "InGa (5 values)": {"r²SCAN": 0.275, "LAK": 0.274, "HSE06": 0.276}, "InGaZn (3 values)": {"r²SCAN": 0.271, "LAK": 0.271, "HSE06": 0.273}, "InZn2 (3 values)": {"r²SCAN": 0.288, "LAK": 0.288, "HSE06": 0.289}, "Zn3 (3 values)": {"r²SCAN": 0.269, "LAK": 0.27, "HSE06": 0.271}}}, "the size of ²H's C_Q at a hydroxyl's H at charge −1 (with two electrons trapped on metals), in MHz": {"values": 34, "how_many_of_those_are_of_a_form_that": {"is shallow in r²SCAN, and may ionise in a larger cell": 8, "leaves a lasting rearrangement of the film": 23, "lies over another that a wider search found at its site": 4, "is of a sort that in HSE06 is almost never as stable as charge +1, except in Ga-rich films with no In": 34, "relaxes to another structure in HSE06": 2}, "mean": {"r²SCAN": 0.266, "LAK": 0.265, "HSE06": 0.267}, "standard_deviation": {"r²SCAN": 0.041, "LAK": 0.042, "HSE06": 0.042}, "least": {"r²SCAN": 0.168, "LAK": 0.165, "HSE06": 0.168}, "most": {"r²SCAN": 0.317, "LAK": 0.318, "HSE06": 0.319}, "mean_by_the_atom's_neighbours,_or_for_a_hydroxyl's_H_by_its_O's": {"GaZn (3 values)": {"r²SCAN": 0.269, "LAK": 0.269, "HSE06": 0.27}, "In2Zn (6 values)": {"r²SCAN": 0.289, "LAK": 0.29, "HSE06": 0.291}, "In3 (3 values)": {"r²SCAN": 0.257, "LAK": 0.256, "HSE06": 0.258}, "InGa (6 values)": {"r²SCAN": 0.24, "LAK": 0.239, "HSE06": 0.241}, "InZn (7 values)": {"r²SCAN": 0.29, "LAK": 0.29, "HSE06": 0.291}, "InZn2 (4 values)": {"r²SCAN": 0.276, "LAK": 0.275, "HSE06": 0.277}}}, "the size of ²H's C_Q at an H on metal at charge −1, in MHz": {"values": 32, "how_many_of_those_are_of_a_form_that": {"leaves a lasting rearrangement of the film": 9, "is of a sort that usually isn't the lowest at this charge": 32, "relaxes to another structure in HSE06": 1}, "mean": {"r²SCAN": 0.059, "LAK": 0.062, "HSE06": 0.061}, "standard_deviation": {"r²SCAN": 0.015, "LAK": 0.015, "HSE06": 0.015}, "least": {"r²SCAN": 0.028, "LAK": 0.029, "HSE06": 0.03}, "most": {"r²SCAN": 0.087, "LAK": 0.089, "HSE06": 0.091}, "mean_by_the_atom's_neighbours,_or_for_a_hydroxyl's_H_by_its_O's": {"Ga (6 values)": {"r²SCAN": 0.072, "LAK": 0.075, "HSE06": 0.073}, "In (5 values)": {"r²SCAN": 0.052, "LAK": 0.054, "HSE06": 0.052}, "In2 (4 values)": {"r²SCAN": 0.051, "LAK": 0.053, "HSE06": 0.052}, "InZn (4 values)": {"r²SCAN": 0.045, "LAK": 0.047, "HSE06": 0.047}, "Zn2 (8 values)": {"r²SCAN": 0.064, "LAK": 0.066, "HSE06": 0.066}}}, "the size of ¹¹⁵In's C_Q at a metal with a share of the trapped electrons at charge −1 (with two electrons trapped on metals), in MHz": {"values": 37, "how_many_of_those_are_of_a_form_that": {"is shallow in r²SCAN, and may ionise in a larger cell": 9, "leaves a lasting rearrangement of the film": 23, "lies over another that a wider search found at its site": 4, "is of a sort that in HSE06 is almost never as stable as charge +1, except in Ga-rich films with no In": 37, "relaxes to another structure in HSE06": 3}, "mean": {"r²SCAN": 304, "LAK": 308, "HSE06": 322}, "standard_deviation": {"r²SCAN": 88, "LAK": 89, "HSE06": 94}, "least": {"r²SCAN": 111, "LAK": 103, "HSE06": 110}, "most": {"r²SCAN": 479, "LAK": 473, "HSE06": 497}, "mean_by_the_atom's_neighbours,_or_for_a_hydroxyl's_H_by_its_O's": {"3 O (20 values)": {"r²SCAN": 323, "LAK": 325, "HSE06": 341}, "4 O (14 values)": {"r²SCAN": 285, "LAK": 292, "HSE06": 304}}}, "the size of ¹¹⁵In's C_Q at the most changed metal within 4 Å at charge +1, in MHz": {"values": 7, "how_many_of_those_are_of_a_form_that": {"leaves a lasting rearrangement of the film": 4, "lies over another that a wider search found at its site": 2}, "mean": {"r²SCAN": 246, "LAK": 243, "HSE06": 261}, "standard_deviation": {"r²SCAN": 61, "LAK": 60, "HSE06": 64}, "least": {"r²SCAN": 147, "LAK": 146, "HSE06": 157}, "most": {"r²SCAN": 358, "LAK": 351, "HSE06": 378}}, "the size of ¹¹⁵In's C_Q at the nearest metal to an H on metal at charge −1, in MHz": {"values": 10, "how_many_of_those_are_of_a_form_that": {"is of a sort that usually isn't the lowest at this charge": 10, "leaves a lasting rearrangement of the film": 3}, "mean": {"r²SCAN": 294, "LAK": 291, "HSE06": 309}, "standard_deviation": {"r²SCAN": 90, "LAK": 88, "HSE06": 95}, "least": {"r²SCAN": 199, "LAK": 197, "HSE06": 209}, "most": {"r²SCAN": 454, "LAK": 443, "HSE06": 477}, "mean_by_the_atom's_neighbours,_or_for_a_hydroxyl's_H_by_its_O's": {"4 O and 1 H (5 values)": {"r²SCAN": 325, "LAK": 321, "HSE06": 342}, "5 O and 1 H (5 values)": {"r²SCAN": 262, "LAK": 261, "HSE06": 276}}}, "the size of ¹⁷O's C_Q at a hydroxyl's O at charge +1, in MHz": {"values": 36, "how_many_of_those_are_of_a_form_that": {"leaves a lasting rearrangement of the film": 9, "lies over another that a wider search found at its site": 7, "relaxes to another structure in HSE06": 1}, "mean": {"r²SCAN": 6.32, "LAK": 6.42, "HSE06": 6.38}, "standard_deviation": {"r²SCAN": 0.72, "LAK": 0.59, "HSE06": 0.76}, "least": {"r²SCAN": 4.84, "LAK": 5.11, "HSE06": 4.94}, "most": {"r²SCAN": 7.56, "LAK": 7.34, "HSE06": 7.75}, "mean_by_the_atom's_neighbours,_or_for_a_hydroxyl's_H_by_its_O's": {"GaZn (5 values)": {"r²SCAN": 6.88, "LAK": 6.76, "HSE06": 6.99}, "In2 (4 values)": {"r²SCAN": 6.61, "LAK": 6.61, "HSE06": 6.71}, "In2Zn (6 values)": {"r²SCAN": 5.71, "LAK": 5.95, "HSE06": 5.74}, "InGa (5 values)": {"r²SCAN": 6.6, "LAK": 6.64, "HSE06": 6.67}, "InGaZn (3 values)": {"r²SCAN": 5.82, "LAK": 6.11, "HSE06": 5.81}, "InZn2 (3 values)": {"r²SCAN": 6.24, "LAK": 6.5, "HSE06": 6.25}, "Zn3 (3 values)": {"r²SCAN": 5.72, "LAK": 5.92, "HSE06": 5.81}}}, "the size of ¹⁷O's C_Q at a hydroxyl's O at charge −1 (with two electrons trapped on metals), in MHz": {"values": 34, "how_many_of_those_are_of_a_form_that": {"is shallow in r²SCAN, and may ionise in a larger cell": 8, "leaves a lasting rearrangement of the film": 23, "lies over another that a wider search found at its site": 4, "is of a sort that in HSE06 is almost never as stable as charge +1, except in Ga-rich films with no In": 34, "relaxes to another structure in HSE06": 2}, "mean": {"r²SCAN": 6.13, "LAK": 6.3, "HSE06": 6.19}, "standard_deviation": {"r²SCAN": 0.89, "LAK": 0.89, "HSE06": 0.88}, "least": {"r²SCAN": 3.94, "LAK": 4.29, "HSE06": 3.89}, "most": {"r²SCAN": 7.43, "LAK": 7.51, "HSE06": 7.48}, "mean_by_the_atom's_neighbours,_or_for_a_hydroxyl's_H_by_its_O's": {"GaZn (3 values)": {"r²SCAN": 6.79, "LAK": 6.82, "HSE06": 6.87}, "In2Zn (6 values)": {"r²SCAN": 6.31, "LAK": 6.61, "HSE06": 6.3}, "In3 (3 values)": {"r²SCAN": 5.53, "LAK": 5.84, "HSE06": 5.51}, "InGa (6 values)": {"r²SCAN": 6.16, "LAK": 6.19, "HSE06": 6.25}, "InZn (7 values)": {"r²SCAN": 6.57, "LAK": 6.74, "HSE06": 6.64}, "InZn2 (4 values)": {"r²SCAN": 5.97, "LAK": 6.24, "HSE06": 5.99}}}, "the size of ¹⁷O's C_Q at the most changed O within 4 Å at charge −1, in MHz": {"values": 32, "how_many_of_those_are_of_a_form_that": {"leaves a lasting rearrangement of the film": 9, "is of a sort that usually isn't the lowest at this charge": 32, "relaxes to another structure in HSE06": 1}, "mean": {"r²SCAN": 3.98, "LAK": 3.7, "HSE06": 4.14}, "standard_deviation": {"r²SCAN": 1.1, "LAK": 1.05, "HSE06": 1.11}, "least": {"r²SCAN": 1.31, "LAK": 1.2, "HSE06": 1.4}, "most": {"r²SCAN": 5.69, "LAK": 5.39, "HSE06": 5.86}, "mean_by_the_atom's_neighbours,_or_for_a_hydroxyl's_H_by_its_O's": {"Ga2Zn (4 values)": {"r²SCAN": 4.98, "LAK": 4.63, "HSE06": 5.16}, "GaZn2 (4 values)": {"r²SCAN": 4.0, "LAK": 3.73, "HSE06": 4.14}, "InGa2 (3 values)": {"r²SCAN": 5.1, "LAK": 4.8, "HSE06": 5.27}, "InGaZn (4 values)": {"r²SCAN": 4.22, "LAK": 3.92, "HSE06": 4.38}, "InGaZn2 (3 values)": {"r²SCAN": 3.16, "LAK": 3.02, "HSE06": 3.3}}}, "the size of ⁶⁷Zn's C_Q at a metal with a share of the trapped electrons at charge −1 (with two electrons trapped on metals), in MHz": {"values": 5, "how_many_of_those_are_of_a_form_that": {"is shallow in r²SCAN, and may ionise in a larger cell": 1, "leaves a lasting rearrangement of the film": 4, "is of a sort that in HSE06 is almost never as stable as charge +1, except in Ga-rich films with no In": 5}, "mean": {"r²SCAN": 24.8, "LAK": 25.1, "HSE06": 25.5}, "standard_deviation": {"r²SCAN": 11.2, "LAK": 11.8, "HSE06": 11.8}, "least": {"r²SCAN": 11.6, "LAK": 10.7, "HSE06": 11.0}, "most": {"r²SCAN": 41.4, "LAK": 42.4, "HSE06": 42.3}}, "the size of ⁶⁷Zn's C_Q at the most changed metal within 4 Å at charge +1, in MHz": {"values": 16, "how_many_of_those_are_of_a_form_that": {"lies over another that a wider search found at its site": 3, "leaves a lasting rearrangement of the film": 4}, "mean": {"r²SCAN": 32.1, "LAK": 32.6, "HSE06": 32.7}, "standard_deviation": {"r²SCAN": 11.1, "LAK": 11.4, "HSE06": 11.3}, "least": {"r²SCAN": 13.0, "LAK": 13.3, "HSE06": 13.3}, "most": {"r²SCAN": 50.8, "LAK": 51.8, "HSE06": 51.3}, "mean_by_the_atom's_neighbours,_or_for_a_hydroxyl's_H_by_its_O's": {"3 O (4 values)": {"r²SCAN": 48.4, "LAK": 49.3, "HSE06": 49.1}, "4 O (12 values)": {"r²SCAN": 26.6, "LAK": 27.0, "HSE06": 27.3}}}, "the size of ⁶⁷Zn's C_Q at the nearest metal to an H on metal at charge −1, in MHz": {"values": 12, "how_many_of_those_are_of_a_form_that": {"leaves a lasting rearrangement of the film": 6, "is of a sort that usually isn't the lowest at this charge": 12, "relaxes to another structure in HSE06": 1}, "mean": {"r²SCAN": 21.1, "LAK": 21.4, "HSE06": 21.8}, "standard_deviation": {"r²SCAN": 9.0, "LAK": 9.2, "HSE06": 9.2}, "least": {"r²SCAN": 8.6, "LAK": 8.6, "HSE06": 9.2}, "most": {"r²SCAN": 38.0, "LAK": 38.7, "HSE06": 38.9}}, "the size of ⁷¹Ga's C_Q at a metal with a share of the trapped electrons at charge −1 (with two electrons trapped on metals), in MHz": {"values": 11, "how_many_of_those_are_of_a_form_that": {"leaves a lasting rearrangement of the film": 9, "is of a sort that in HSE06 is almost never as stable as charge +1, except in Ga-rich films with no In": 11}, "mean": {"r²SCAN": 22.3, "LAK": 23.1, "HSE06": 23.3}, "standard_deviation": {"r²SCAN": 8.1, "LAK": 8.3, "HSE06": 8.5}, "least": {"r²SCAN": 12.1, "LAK": 12.5, "HSE06": 12.5}, "most": {"r²SCAN": 35.0, "LAK": 35.7, "HSE06": 36.4}}, "the size of ⁷¹Ga's C_Q at the most changed metal within 4 Å at charge +1, in MHz": {"values": 13, "how_many_of_those_are_of_a_form_that": {"leaves a lasting rearrangement of the film": 1, "lies over another that a wider search found at its site": 2, "relaxes to another structure in HSE06": 1}, "mean": {"r²SCAN": 15.8, "LAK": 15.9, "HSE06": 16.4}, "standard_deviation": {"r²SCAN": 5.9, "LAK": 6.0, "HSE06": 6.1}, "least": {"r²SCAN": 7.0, "LAK": 7.0, "HSE06": 7.4}, "most": {"r²SCAN": 28.4, "LAK": 28.6, "HSE06": 29.3}}, "the size of ⁷¹Ga's C_Q at the nearest metal to an H on metal at charge −1, in MHz": {"values": 10, "how_many_of_those_are_of_a_form_that": {"is of a sort that usually isn't the lowest at this charge": 10}, "mean": {"r²SCAN": 25.6, "LAK": 25.7, "HSE06": 26.4}, "standard_deviation": {"r²SCAN": 12.2, "LAK": 12.3, "HSE06": 12.6}, "least": {"r²SCAN": 7.3, "LAK": 7.2, "HSE06": 7.7}, "most": {"r²SCAN": 46.4, "LAK": 46.4, "HSE06": 47.8}, "mean_by_the_atom's_neighbours,_or_for_a_hydroxyl's_H_by_its_O's": {"3 O and 1 H (5 values)": {"r²SCAN": 27.2, "LAK": 27.1, "HSE06": 27.9}, "4 O and 1 H (5 values)": {"r²SCAN": 24.1, "LAK": 24.3, "HSE06": 24.9}}}}